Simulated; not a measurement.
{"formula": "La6BO6N3", "space_group": "Cmcm", "property": "Bader charges", "method": {"name": "r²SCAN, with Bader's analysis of the density", "program": "our DFT code", "known_error": "In our tests on over 100 crystals, our DFT code's and VASP's mean charges of an element differed by 0.01 e in the median, and by about 0.3 e at most, in perchlorates, where our DFT code's match a calculation with all the electrons."}, "notes": ["Sites are numbered by element in the order of the structure's list, and are given only where an element's atoms differ by 0.05 e or more.", "A Bader charge is not an oxidation state: in a salt it's usually smaller, and in an alloy it also counts how the atoms share the space.", "Our own script averages the atoms' charges, and gives any maximum of the density on a bond between two like atoms of a non-metal or metalloid to those atoms.", "The remaining notes are on the crystal's structure and ground state.", "The gap in r²SCAN is typically 20 to 30% too narrow, by our tests."], "values": {"mean_charges_e": {"La": 2.04, "B": 2.14, "O": -1.39, "N": -2.0}, "charges_of_unlike_sites_e": {"La1": 2.01, "La2": 2.09, "La3": 2.0, "La4": 2.06, "O1": -1.43, "O2": -1.4, "O3": -1.37, "O4": -1.4}, "mean_basin_volumes_Å3": {"La": 18.8, "B": 2.2, "O": 15.0, "N": 15.5}}, "structure": {"cell": {"a": 3.671, "b": 25.01, "c": 10.969}, "sites": [["La", "4c", 0, 0.0479, 0.25], ["La", "4c", 0, 0.8009, 0.25], ["La", "8f", 0, 0.1872, 0.0689], ["La", "8f", 0, 0.4322, 0.0659], ["B", "4c", 0, 0.6406, 0.25], ["O", "4a", 0, 0, 0], ["O", "4c", 0, 0.4873, 0.25], ["O", "8f", 0, 0.1235, 0.6069], ["O", "8f", 0, 0.2827, 0.0916], ["N", "4c", 0, 0.6993, 0.25], ["N", "8f", 0, 0.389, 0.6341]], "relaxed_in": "r²SCAN", "starting_structure": "a measured one from the Crystallography Open Database"}, "ground_state": {"method": "r²SCAN", "program": "our DFT code", "energy_above_hull_meV_per_atom": 0, "magnetic_order": "none"}, "run_times": {"this_property": ["Our DFT code, r²SCAN single point with Bader charges (32 atoms, 80 k-points): 16 s on 16 vCPUs (AMD EPYC)."]}}